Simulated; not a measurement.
{"formula": "Ti4NbPt5", "space_group": "P4/mmm", "property": "altermagnetism and spin splitting", "method": {"name": "r²SCAN", "program": "dft", "known_error": "Its classing of a given order agreed with a second analysis for all 137 antiferromagnets in our tests, so it is as sure as the calculated order and structure."}, "notes": ["In the calculated order, spins are parallel out to 2.81 Å, and opposed in all of the Ti2–Ti2 pairs at 3.88 Å and in all of the Ti1–Ti2 pairs at 3.89 Å. An element's sites are numbered as they come in the structure. The real crystal's pattern can be another.", "The values leave out spin–orbit coupling.", "The remaining notes are on the crystal's structure and ground state.", "r²SCAN can give a metal moments that are too large, or that the real one lacks, and can choose the wrong order."], "caution": "The crystal's structure or ground state is in some doubt; see the notes after the results.", "values": {"is_altermagnet": false, "largest_spin_moment_within_a_sphere_μB": 0.62}, "structure": {"cell": {"a": 2.812, "c": 19.628}, "sites": [["Ti", "2g", 0, 0, 0.2032], ["Ti", "2g", 0, 0, 0.4011], ["Nb", "1a", 0, 0, 0], ["Pt", "1d", 0.5, 0.5, 0.5], ["Pt", "2h", 0.5, 0.5, 0.1046], ["Pt", "2h", 0.5, 0.5, 0.3026]], "relaxed_in": "r²SCAN", "starting_structure": "a calculated one from the Alexandria database"}, "ground_state": {"method": "r²SCAN", "program": "dft", "energy_above_hull_meV_per_atom": 14, "magnetic_order": "antiferromagnetic", "kind_of_order_is_decided_in_this_method": false}, "notes_on_the_results": {"notes": ["It isn't an altermagnet, since an inversion takes one spin's atoms to the other's, which makes the two spins' bands the same at every k-point. None of the orders that were searched is one.", "The remaining notes are on the crystal's structure and ground state.", "The magnetic order is undecided, since the lowest states are too close to rank with confidence."]}}